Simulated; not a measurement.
{"formula": "C3H14FGe2InN2O7", "space_group": "P-1", "property": "refractive index and optical absorption", "method": {"name": "r²SCAN+rVV10 by independent particles, moved to HSE06's gap, without excitons, local fields, phonons or spin–orbit coupling", "program": "dft", "known_error": "In our tests on 54 crystals with direct gaps over 1.2 eV, it missed the refractive index measured below the gap by 3% on average, while Abbe numbers were about a quarter too high, and absorption near the edge was often only half the measured."}, "notes": ["Local fields would lower the index and the absorption most for light polarised perpendicular to its layers. In our tests on four layered semiconductors, that index less the one within the layers was 0.2 to 0.6 too high, so a large birefringence may be half the real one, and a small one many times too small or of the wrong sign.", "The remaining notes are on the crystal's structure and ground state.", "The gap in r²SCAN+rVV10 is typically 20 to 30% too narrow, by our tests."], "caution": "The crystal's structure or ground state is in some doubt; see the notes after the results.", "structure": {"cell": {"a": 7.021, "b": 7.664, "c": 10.453, "alpha": 100.74, "beta": 93.16, "gamma": 91.42}, "sites": [["N", "2i", 0.1051, 0.0231, 0.2635], ["N", "2i", 0.1387, 0.6486, 0.1697], ["H", "2i", 0.0072, 0.4416, 0.6109], ["H", "2i", -0.0152, 0.0935, 0.2553], ["H", "2i", 0.0014, 0.5988, 0.1602], ["H", "2i", 0.0754, 0.1453, 0.6577], ["H", "2i", 0.1193, 0.9497, 0.4494], ["H", "2i", 0.1863, 0.6517, 0.4983], ["H", "2i", 0.2235, 0.4717, 0.37], ["H", "2i", 0.2107, 0.1126, 0.3053], ["H", "2i", 0.2255, 0.5456, 0.1397], ["H", "2i", 0.341, 0.7596, 0.3165], ["H", "2i", 0.3885, 0.3357, 0.5396], ["H", "2i", 0.3658, 1.0562, 0.6053], ["H", "2i", 0.4787, 0.1775, 0.446], ["H", "2i", 0.433, 0.9931, 0.7335], ["In", "2i", 0.1619, 0.8733, 0.0602], ["Ge", "2i", 0.3514, 0.5735, 0.828], ["Ge", "2i", 0.3564, 0.2201, 0.9486], ["C", "2i", 0.0762, 0.8918, 0.3485], ["C", "2i", 0.1456, 0.5933, 0.3967], ["C", "2i", 0.1881, 0.7244, 0.309], ["O", "2i", 0.1496, 0.1098, 0.9782], ["O", "2i", 0.1749, 0.7155, 0.8718], ["O", "2i", 0.2822, 0.3536, 0.8338], ["O", "2i", 0.3673, 0.2127, 0.4977], ["O", "2i", 0.3653, 0.9521, 0.6477], ["O", "2i", 0.4204, 0.3769, 0.0945], ["O", "2i", 0.4607, 0.9081, 0.1125], ["F", "2i", 0.3967, 0.5548, 0.6635]], "relaxed_in": "r²SCAN+rVV10", "starting_structure": "a measured one from the Crystallography Open Database"}, "values": {"refractive_index_at_long_wavelengths": 1.61, "electronic_permittivity": 2.6, "refractive_index_at_589_nm": 1.63, "refractive_index_at_589_nm_by_polarisation": {"at 32° from b": 1.62, "at 25° from c": 1.63, "at 31° from a": 1.64}, "birefringence_at_long_wavelengths": 0.025, "birefringence_at_589_nm": 0.025, "abbe_number": 55, "onset_of_direct_absorption_at_1_per_μm_eV": 5.34, "onset_above_band_gap_eV": 0.11, "onset_of_direct_absorption_at_10_per_μm_eV": 6.35, "direct_absorption_at_589_nm_per_μm": 0, "efficiency_of_an_ideal_solar_cell_0.5_μm_thick_by_direct_absorption_percent": 0.0}, "ground_state": {"method": "r²SCAN+rVV10", "program": "dft", "energy_above_hull_meV_per_atom": 70, "magnetic_order": "none"}, "notes_on_the_results": {"notes": ["Every transition is moved up by 1.15 eV, which makes the least direct gap 5.29 eV, as in HSE06. The band gap in HSE06 is 5.23 eV, and without phonons nothing is absorbed between the two.", "The transition across r²SCAN+rVV10's least direct gap, at Γ, is weak: its Kane energy 2|p|²/m is 0.56 eV, as a mean over polarisations. The first transition at that point whose mean Kane energy is 1 eV or more lies 1.02 eV higher.", "Some polarisation reaches 1 per μm at 5.29 eV, and at 5.81 eV all of them do, a spread of 0.52 eV. The first polarisation lies at 33° from b and the last at 34° from a, 85° apart.", "The onsets share the error of HSE06's gap. In our tests on crystals other than halides to which it gave 4 to 6 eV, HSE06 missed 14 measured band gaps by 0.4 eV on average, nearly always too narrow, and 28 edges of absorption by as much, either way.", "The remaining notes are on the crystal's structure and ground state.", "The crystal's relaxation moved far from the starting structure.", "Its volume ends 6% smaller and its cell's c ends 7% shorter than in the measured structure from which it began. The calculation leaves out thermal and zero-point expansion."]}, "run_times": {"this_property": ["HSE06 single point with band energies (60 atoms, 12 k-points, bands at 7 k-points): 41 s on 16 vCPUs (AMD EPYC).", "r²SCAN+rVV10 single point with independent-particle optics (60 atoms, 36 k-points, 18-point k-mesh for the optics, 265 bands, k·p interpolation between the k-points): 50 s on 16 vCPUs (AMD EPYC).", "r²SCAN+rVV10 single point with independent-particle optics (60 atoms, 36 k-points, 1 k-point for the optics, 89 empty bands): 38 s on 16 vCPUs (AMD EPYC).", "Together these used 34 vCPU-minutes."]}}